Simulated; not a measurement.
{"formula": "Zn3BeO4", "space_group": "Pmn2_1", "property": "surface energy and band edges", "of": {"face": "(1 1 0)", "termination": "BeO, with ZnO at 0.36 Å beneath it as cut"}, "method": {"name": "r²SCAN on a slab, with HSE06 for the band edges that are marked so", "program": "dft", "known_error": "In our tests on ten faces, ionisation energies were on average 0.4 eV off in HSE06 and 0.8 in r²SCAN, and up to 1.1 and 1.7 too low (MgO), and seven faces' affinities 0.3 and 0.4 eV off on average, and up to 0.9 and 1.2; the surface energy is untested."}, "notes": ["The cut breaks 9.8 Zn–O (1.95 to 1.97 Å) and 4.9 Be–O (1.67 Å) bonds per nm², for the two new faces together.", "The slab is bare and stoichiometric. A learned potential (PET-OMat) chose its cut and starting positions, from which r²SCAN relaxed it, with its middle held. A reconstruction may have been missed.", "The remaining notes are on the crystal's structure and ground state.", "The gap of an oxide of Zn, Cd, In or tetravalent Sn in r²SCAN is often half the real one."], "caution": "The crystal's structure or ground state is in some doubt; see the notes after the results.", "structure": {"cell": {"a": 6.163, "b": 5.35, "c": 5.011}, "sites": [["Zn", "2a", 0, 0.1536, 0], ["Zn", "4b", 0.2476, 0.3283, 0.4979], ["Be", "2a", 0, 0.8273, 0.4966], ["O", "2a", 0, 0.1199, 0.6066], ["O", "2a", 0, 0.8229, 0.1689], ["O", "4b", 0.2231, 0.6817, 0.6047]], "relaxed_in": "r²SCAN", "starting_structure": "a calculated one from the Alexandria database", "slab": {"atoms": 80, "thickness_A": 20.2, "surface_cell": {"a": 5.01, "b": 8.16, "gamma": 90.0}}}, "values": {"surface_energy_J_per_m2": 1.21, "ionisation_energy_eV": 6.58, "electron_affinity_eV": 4.36, "ionisation_energy_hse06_eV": 7.41, "electron_affinity_hse06_eV": 3.93, "gap_at_face_eV": 2.22, "tensile_surface_stress_averaged_over_directions_N_per_m": -0.7, "outer_atoms_move_out_from_slab_middle_A": {"Be": -0.34, "O": 0.01}}, "ground_state": {"method": "r²SCAN", "program": "dft", "energy_above_hull_meV_per_atom": 23, "magnetic_order": "none"}, "notes_on_the_results": {"notes": ["The remaining notes are on the crystal's structure and ground state.", "Learned potentials relaxed some other structures of this formula and put them higher, and DFT didn't calculate them, so one may still be lower."]}, "run_times": {"this_property": ["The learned potential PET-OMat, first guess at the structure, which DFT may not use (16 atoms): 11 s on 4 vCPUs (Intel Xeon).", "The learned potential PET-OMat, screening and relaxations of candidate slabs, 4 runs (at most 128 atoms): from 60 s (1 face) to 5.9 min (13 faces) on 16 vCPUs, summing to 9.8 min.", "r²SCAN relaxation in a fixed cell, 8 runs (cell with vacuum): from 14 s (32 atoms, 12 k-points, 4 steps) to 46 s (80 atoms, 8 k-points, 4 steps) on 16 vCPUs (AMD EPYC), summing to 3.2 min.", "r²SCAN single point, 11 runs: from 11 s (16 atoms, 72 k-points) to 46 s (48 atoms, 16 k-points, cell with vacuum) on 4 vCPUs (AMD EPYC), summing to 4.9 min.", "r²SCAN single point, 5 runs (cell with vacuum): from 18 s (32 atoms, 16 k-points) to 39 s (80 atoms, 12 k-points) on 16 vCPUs (AMD EPYC), summing to 2.0 min.", "r²SCAN single point with band energies, 4 runs (cell with vacuum): from 30 s (48 atoms, 16 k-points, bands at 22 k-points) to 87 s (80 atoms, 12 k-points, bands at 22 k-points) on 16 vCPUs (AMD EPYC), summing to 3.2 min.", "r²SCAN single point with band energies, 2 runs (16 atoms, bands at 1 k-point): 10 s (54 k-points) and 11 s (64 k-points) on 4 vCPUs (AMD EPYC).", "HSE06 single point (16 atoms, 64 k-points): 20 s on 16 vCPUs (AMD EPYC).", "HSE06 single point, 4 runs (cell with vacuum): from 1.8 min (32 atoms, 6 k-points) to 6.7 min (48 atoms, 6 k-points) on 16 vCPUs (AMD EPYC), summing to 14 min.", "Together these used 9.0 vCPU-hours.", "These runs were for 4 cuts of its faces together."]}}